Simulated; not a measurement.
{"formula": "Tl3SnV2F9", "space_group": "P-3m1", "property": "effective masses", "method": {"name": "r²SCAN+U without spin–orbit coupling or phonons, as the bare bands' conductivity masses, averaged over each edge's carriers at 300 K", "program": "The DFT code and BoltzTraP2 26.3.1"}, "notes": ["A carrier's mass is the harmonic mean over directions.", "The distance to the next band is the least at one k-point, among the states within 0.1 eV of the edge.", "Spin–orbit coupling on its heavy atoms can change the masses markedly.", "The moments are held in their order, which a real crystal may have lost at 300 K. Another order, even of nearly the same energy, can halve or double a heavy mass.", "Values are capped at 50 mₑ. A heavier mass is only rough, and the interpolation's noise can make it far too light.", "These masses can depend strongly on the U, and with the same U two codes differed by a quarter in one of our tests. Real carriers in such a crystal may hop as small polarons, which are left out.", "Coordinates of k are in the reciprocal axes of the conventional cell.", "The remaining notes are on the crystal's structure and ground state.", "In our tests on five chlorides and bromides, the gap in r²SCAN with a U was up to 1.5 eV too narrow. We have tested no fluoride, whose gap may be several eV too narrow.", "With spin–orbit coupling a gap in r²SCAN+U is usually too narrow, so it needn't be nearer the real one than the gap without.", "r²SCAN+U can choose the wrong magnetic order, or give one to a crystal that really has none."], "caution": "Some of these results are doubtful; see the notes after them.", "values": {"electron_mass_mₑ": 0.96, "electron_masses_by_direction_mₑ": {"in the ab plane": 1.1, "along c": 0.75}, "electron_density_of_states_mass_mₑ": 2.3, "effective_density_of_conduction_states_at_300_K_per_cm3": 8.7e+19, "conduction_bottom_at": "near k = (0.31, 0.31, 0.5)", "distance_to_the_next_conduction_band_of_its_spin_eV": 0.05, "hole_mass_mₑ": "over 50", "hole_masses_by_direction_mₑ": {"in the ab plane": "over 50", "along c": "over 50"}, "hole_density_of_states_mass_mₑ": 44, "effective_density_of_valence_states_at_300_K_per_cm3": 7.4e+21, "valence_top_at": "M", "distance_to_the_next_valence_band_of_its_spin_eV": 0.0}, "structure": {"cell": {"a": 6.077, "c": 7.689}, "sites": [["Tl", "1a", 0, 0, 0], ["Tl", "2d", "1/3", "2/3", 0.3051], ["Sn", "1b", 0, 0, 0.5], ["V", "2d", "1/3", "2/3", 0.8479], ["F", "3e", 0.5, 0, 0], ["F", "6i", 0.1735, 0.8265, 0.6931]], "relaxed_in": "r²SCAN+U (U = 1 eV on V)", "starting_structure": "a calculated one from the Alexandria database"}, "ground_state": {"method": "r²SCAN+U", "program": "dft", "energy_above_hull_meV_per_atom": 90, "magnetic_order": "antiferromagnetic"}, "notes_on_the_results": {"notes": ["Holes, whose edge lies at M: 61 mₑ in the ab plane and 610 along c, with a harmonic mean of 87. Their density-of-states mass, with all bands and valleys, is 44.1 mₑ. At the edge's own wavevector, the next band of its spin lies 0.03 eV lower. Among the states within 0.1 eV of the edge, that vertical distance falls to zero.", "The gap of these bands, 1.22 eV, is well under HSE06's, 2.04, but HSE06 can overstate the gaps of such compounds, so either may be the nearer."], "on_the_method": {"known_error": "We have no test on magnets or on bands as narrow as its holes', whose masses depend strongly on the functional and the U, and whose real carriers often hop as small polarons."}}, "run_times": {"this_property": ["r²SCAN+U single point with band energies, 6 runs (15 atoms, 144 k-points, spin-polarised): from 8 s (bands at 18 k-points) to 60 s (bands at 175 k-points) on 16 vCPUs, summing to 3.1 min.", "r²SCAN+U single point with band energies (15 atoms, 144 k-points, bands at 1 k-point, spin-polarised): 28 s on 4 vCPUs (Intel Xeon).", "BoltzTraP2, band interpolation and Boltzmann transport (15 atoms, 10 bands, 444 irreducible k-points): 17 s on 4 vCPUs (AMD EPYC).", "Together these used 53 vCPU-minutes."]}}